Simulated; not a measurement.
{"formula": "Ca3CdSe4", "space_group": "P4/mmm", "property": "band gap", "method": {"name": "HSE06, without phonons or spin–orbit coupling, but for the values that name the coupling", "program": "dft", "known_error": "In our tests on 150 semiconductors to which it gave 1 to 4 eV, HSE06 missed the measured gap by 0.3 eV on average, and was up to about 1 eV too narrow in ionic ones."}, "structure": {"cell": {"a": 4.138, "c": 11.686}, "sites": [["Ca", "1a", 0, 0, 0], ["Ca", "2h", 0.5, 0.5, 0.2538], ["Cd", "1b", 0, 0, 0.5], ["Se", "1c", 0.5, 0.5, 0], ["Se", "1d", 0.5, 0.5, 0.5], ["Se", "2g", 0, 0, 0.255]], "relaxed_in": "r²SCAN+rVV10", "starting_structure": "a calculated one from the Alexandria database"}, "values": {"band_gap_eV": 1.86, "gap_type": "indirect", "valence_top_at": "X", "conduction_bottom_at": "Γ", "least_direct_gap_eV": 2.09, "least_direct_gap_at": "Γ", "band_gap_with_spin_orbit_eV": 1.85}, "ground_state": {"method": "r²SCAN+rVV10", "program": "dft", "energy_above_hull_meV_per_atom": 33, "band_gap_eV": 1.53, "magnetic_order": "none"}, "notes_on_the_results": {"notes": ["The gap with spin–orbit coupling is HSE06's, less the 0.01 eV that the coupling takes from the gap in r²SCAN on this structure."]}, "run_times": {"this_property": ["HSE06 single point with band energies (8 atoms, 50 k-points, bands at 5 k-points): 15 s on 16 vCPUs (Intel Xeon).", "r²SCAN single point, 2 runs (8 atoms): 8 s (50 k-points) and 16 s (196 k-points) on 4 vCPUs (Intel Xeon).", "r²SCAN single point with band energies, 2 runs (8 atoms, 50 k-points): 12 s (bands at 11 k-points) and 14 s (bands at 41 k-points) on 4 vCPUs (Intel Xeon).", "r²SCAN+SOC single point with band energies (8 atoms, 50 k-points, with a search for the band edges over many further k-points): 11 s on 16 vCPUs (Intel Xeon).", "Together these used 10 vCPU-minutes.", "Of these, the runs added for a study of the band edges with spin–orbit coupling (methods run: r²SCAN, r²SCAN+SOC) used 6.3 vCPU-minutes.", "A calculation may also rest on runs that weren't added for it."]}}